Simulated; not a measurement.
{"formula": "YCu2Al9", "space_group": "I4_1/amd", "property": "plasma frequency and Fermi velocity", "method": {"name": "r²SCAN", "program": "The DFT code and BoltzTraP2 26.3.1", "known_error": "In our tests on 28 metals, its plasma frequencies missed the measured ones by 13% in the median and were mostly too high, most of all in the magnets Fe and FeSn, at 1.7 and 2.6 times the measured."}, "notes": ["BoltzTraP2 interpolated the bands from 7469 irreducible k-points. The sums over the Fermi surface are at 300 K, without spin–orbit coupling. The plasma frequency is Drude's, unscreened. All electrons are taken to have one mean free path λ, which isn't calculated. Correlations that make electrons heavier are left out."], "values": {"plasma_frequency_eV": 4.54, "rms_fermi_velocity_1e5_m_per_s": 5.52, "resistivity_times_mean_free_path_1e-16_ohm_m2": 14.2, "lowest_plasma_frequency_eV": 3.99, "highest_plasma_frequency_eV": 5.47, "resistivity_times_mean_free_path_along_best_axis_1e-16_ohm_m2": 10.0, "resistivity_times_mean_free_path_along_worst_axis_1e-16_ohm_m2": 17.9}, "structure": {"origin_choice": 2, "cell": {"a": 10.61, "c": 6.982}, "sites": [["Y", "4a", 0, 0.75, 0.125], ["Cu", "8d", 0, 0, 0.5], ["Al", "4b", 0, 0.25, 0.375], ["Al", "32i", 0.1223, 0.0503, 0.1829]], "relaxed_in": "r²SCAN", "starting_structure": "a calculated one from the Alexandria database"}, "ground_state": {"method": "r²SCAN", "program": "dft", "energy_above_hull_meV_per_atom": 87, "magnetic_order": "none"}, "notes_on_the_results": {"notes": ["The plasma frequency is 3.99 eV in the ab plane and 5.47 along c, with a root mean square of 4.54. On their own k-mesh, these sums have 0.42 states per eV and atom at the Fermi level.", "The resistivity times λ is 17.9 × 10⁻¹⁶ Ω m² in the ab plane and 10.0 along c, with a harmonic mean of 14.2."]}, "run_times": {"this_property": ["r²SCAN single point with band energies, 22 runs (24 atoms, 108 k-points): from 7 s (bands at 29 k-points) to 73 s (bands at 872 k-points) on 16 vCPUs, summing to 14 min.", "BoltzTraP2, band interpolation and Boltzmann transport, 6 runs (24 atoms, 9 bands): from 3 s (29 irreducible k-points) to 59 s (2,615 irreducible k-points) on 4 vCPUs (Intel Xeon), summing to 1.7 min.", "BoltzTraP2, band interpolation and Boltzmann transport (24 atoms, 9 bands, 7,469 irreducible k-points): 4.9 min on 32 vCPUs (AMD EPYC).", "Together these used 6.5 vCPU-hours."]}}